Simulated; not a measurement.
{"formula": "Sb2S3", "space_group": "C2/m", "property": "surface energy and band edges", "of": {"face": "(2 0 -1)", "termination": "Sb, with Sb at 0.16 Å and S at 0.25 Å beneath it as cut"}, "method": {"name": "r²SCAN+rVV10 on a slab, with HSE06 for the band edges that are marked so", "program": "dft", "known_error": "In our tests on ten faces, ionisation energies were on average 0.4 eV off in HSE06 and 0.8 in r²SCAN, and up to 1.1 and 1.7 too low (MgO), and seven faces' affinities 0.3 and 0.4 eV off on average, and up to 0.9 and 1.2; the surface energy is untested."}, "notes": ["Layers, chains or molecules can stay where the learned potential left them, with forces under the limit, so the outer atoms' moves are unsure.", "The cut breaks only long contacts, 3.8 Sb–S (3.13 Å) per nm², for the two new faces together.", "The slab is bare and stoichiometric. A learned potential (PET-OMat) chose its cut and starting positions, from which r²SCAN+rVV10 relaxed it, with its middle held. A reconstruction may have been missed.", "The values leave out spin–orbit coupling.", "The remaining notes are on the crystal's structure and ground state.", "The gap in r²SCAN+rVV10 is typically 20 to 30% too narrow, by our tests."], "caution": "The crystal's structure or ground state is in some doubt; see the notes after the results.", "values": {"surface_energy_J_per_m2": 0.17, "ionisation_energy_eV": 5.2, "electron_affinity_eV": 3.98, "ionisation_energy_hse06_eV": 5.4, "electron_affinity_hse06_eV": 3.8, "gap_at_face_eV": 1.23, "tensile_surface_stress_averaged_over_directions_N_per_m": 0.2, "outer_atoms_move_out_from_slab_middle_A": {"Sb": -0.21}}, "structure": {"cell": {"a": 13.762, "b": 3.805, "c": 11.176, "beta": 80.95}, "sites": [["Sb", "4i", 0.1284, 0, 0.4894], ["Sb", "4i", 0.2847, 0, 0.8319], ["S", "4i", 0.1342, 0, 1.0729], ["S", "4i", 0.2925, 0, 0.3682], ["S", "4i", 0.4263, 0, 0.6556]], "relaxed_in": "r²SCAN+rVV10", "starting_structure": "a guess, made by putting other elements into a known structure and scaling its cell", "slab": {"atoms": 40, "thickness_A": 21.7, "surface_cell": {"a": 3.81, "b": 14.14, "gamma": 82.3}}}, "ground_state": {"method": "r²SCAN+rVV10", "program": "dft", "energy_above_hull_meV_per_atom": 50, "magnetic_order": "none"}, "notes_on_the_results": {"notes": ["The remaining notes are on the crystal's structure and ground state.", "The crystal's relaxation moved far from the starting structure.", "Started from a learned potential's guess instead, DFT relaxes the crystal into another form, with space group C2/m and 26.08 Å³ per atom, which is 12 meV per atom lower.", "The crystal lies 50 meV per atom above another structure of this formula, one from the Materials Project in space group Pnma."]}, "run_times": {"this_property": ["The learned potential PET-OMat, first guess at the structure, which DFT may not use (10 atoms): 11 s on 4 vCPUs (AMD EPYC).", "The learned potential PET-OMat, screening and relaxations of candidate slabs, 3 runs (at most 128 atoms): from 44 s (1 face) to 4.2 min (14 faces) on 16 vCPUs (AMD EPYC), summing to 5.8 min.", "r²SCAN+rVV10 relaxation in a fixed cell, 6 runs (cell with vacuum): from 17 s (20 atoms, 10 k-points, 8 steps) to 36 s (40 atoms, 10 k-points, 7 steps) on 16 vCPUs (AMD EPYC), summing to 2.6 min.", "r²SCAN+rVV10 single point, 6 runs: from 10 s (10 atoms, 54 k-points) to 20 s (20 atoms, 12 k-points, cell with vacuum) on 4 vCPUs (AMD EPYC), summing to 84 s.", "r²SCAN+rVV10 single point, 6 runs (cell with vacuum): from 7 s (20 atoms, 18 k-points) to 30 s (40 atoms, 12 k-points) on 16 vCPUs (AMD EPYC), summing to 90 s.", "r²SCAN+rVV10 single point with band energies, 3 runs (cell with vacuum): from 33 s (30 atoms, 12 k-points, bands at 21 k-points) to 44 s (40 atoms, 12 k-points, bands at 26 k-points) on 16 vCPUs (AMD EPYC), summing to 1.9 min.", "r²SCAN+rVV10 single point with band energies, 2 runs (10 atoms, bands at 1 k-point): 8 s (36 k-points) and 9 s (60 k-points) on 4 vCPUs (AMD EPYC).", "HSE06 single point with band energies (10 atoms, 60 k-points, bands at 3 k-points): 21 s on 16 vCPUs (AMD EPYC).", "HSE06 single point, 3 runs (cell with vacuum): from 16 s (20 atoms, 8 k-points) to 42 s (30 atoms, 4 k-points) on 16 vCPUs (AMD EPYC), summing to 95 s.", "Together these used 3.8 vCPU-hours.", "These runs were for 3 cuts of its faces together."]}}